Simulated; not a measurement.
{"formula": "Sr3Sn2O7", "space_group": "Cmcm", "property": "elastic stiffness", "method": {"name": "r²SCAN, from the stresses under small strains with the atoms relaxed, at 0 K", "program": "dft", "known_error": "In our tests of r²SCAN on semiconductors and insulators without moments, the bulk modulus was typically 6% from the measured one (167 crystals), and the shear modulus 4%, mostly too high (57)."}, "notes": ["The values leave out spin–orbit coupling.", "The remaining notes are on the crystal's structure and ground state.", "The gap in r²SCAN is typically 20 to 30% too narrow, by our tests."], "caution": "Some of these results are doubtful; see the notes after them.", "structure": {"cell": {"a": 20.539, "b": 5.798, "c": 5.722}, "sites": [["Sr", "4c", 0, 0.2468, 0.25], ["Sr", "8g", 0.1868, 0.2388, 0.25], ["Sn", "8g", 0.0985, 0.7489, 0.25], ["O", "4c", 0, 0.6832, 0.25], ["O", "8e", 0.0842, 0, 0], ["O", "8e", 0.3897, 0, 0], ["O", "8g", 0.197, 0.8038, 0.25]], "relaxed_in": "r²SCAN", "starting_structure": "a calculated one from the Materials Project"}, "values": {"bulk_modulus_GPa": null, "shear_modulus_GPa": null, "young_modulus_GPa": null, "poisson_ratio": null, "elastically_stable": null, "elastic_constants_GPa": null, "density_g_per_cm3": 5.97}, "ground_state": {"method": "r²SCAN", "program": "dft", "energy_above_hull_meV_per_atom": 1, "magnetic_order": "none"}, "notes_on_the_results": {"notes": ["A strain of about 1% moves atoms by up to 0.20 Å, too far for the stresses to be taken as linear in it, so there are no reliable elastic constants. The crystal is very soft along that motion, or unstable. Atoms of the site O3, counting that element's sites in the structure's order, move furthest, one of them roughly along [01−1], under the strain ε₂ = −1%, ε₅ = +1.5% (x along a and y in the plane of a and b).", "A linear fit to the stresses all the same gives, in GPa, C₁₁ = 236, C₁₂ = 111, C₁₃ = 83.2, C₂₂ = 226, C₂₃ = 83.8, C₃₃ = 230, C₄₄ = 44.8, C₅₅ = 27.4, C₆₆ = 70.2 (atoms relaxed under strains of about 1%, x along a and y in the plane of a and b). Hill's mean of those gives a bulk modulus of 138 GPa and a shear modulus of 52.4 GPa. These numbers may be far off, and don't count as results."]}, "run_times": {"this_property": ["r²SCAN relaxation in a fixed cell for the elastic constants, 6 runs (24 atoms, 75 k-points): from 28 s (6 steps) to 2.0 min (9 steps) on 16 vCPUs (AMD EPYC), summing to 5.9 min."]}}